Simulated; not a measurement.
{"step": "OH* → H* + O*", "face": "Ru(0001)", "about": "Part of a network of reactions for the thermal atomic layer deposition of Ru on itself. The slab was cut from the crystal at rev-vdW-DF2's lattice (a = 2.711, c = 4.276 Å), and is 6.4 Å thick, with its lowest 50% of atoms held. In rev-vdW-DF2's tests of this slab with Cl, CO and an adatom, a finer k-mesh than the energies' moved an energy of adsorption by up to 0.01 eV (0.5%), a wider cell (where the site was the same) by 0.01 eV (0.6%), and more held layers by 0.07 eV (3.3%), where the percentages are of those energies' mean size.", "method": "Plane-wave PAW DFT in our DFT code. rev-vdW-DF2 made the structures and vibrations, from starts that learned potentials proposed, and r²SCAN+rVV10, optB88-vdW and RPBE are single points on those structures. optB88-vdW is close kin to rev-vdW-DF2, so their agreement shows little, and RPBE has no dispersion, so it binds large fragments too weakly. A star marks what is adsorbed. Each fragment is alone in its cell on a clean face, where a film that grows is crowded and rough. Energies are electronic, with no zero-point energy unless they say so. The slab is Ru64, with its lowest 32 atoms held, in a cell of 1.02 nm² by 22.5 Å, with a dipole correction. Its k-mesh is 2×2 shifted for structures and 3×3 shifted for energies, which are extrapolated from a Gaussian smearing of 0.2 eV. Each energy had a search for lower electronic states. rev-vdW-DF2's also tested for a magnet, and the other methods have spin only where it found one. Wavenumbers are with the slab held still, so by the reduced mass the stretch of a bond to one of its atoms is too low, by up to about half where that atom is much the lighter. Reactants and products are each at their lowest found, and apart, from runs that aren't among those timed here. Atoms count as bonded within 1.22 times the sum of their covalent radii plus 0.1 Å, and hollows of different stacking aren't told apart.", "search": "The learned potential PET-MAD began 18 scans and 40 guesses with the bonds half made, and refined the lowest, which it also tried at 24 other places. Another learned potential climbed from 32 copies of the lowest tops. DFT tried 4 of the lowest paths, and a lower one may exist. Moves between sites and conformers are taken to be faster than the step. One calculator jumped between all these structures, which is the likely cause of any warning on its trajectory's energy.", "known_errors": ["Against 15 barriers of small molecules on Ru, Rh, Ir and NiAl, derived from measurements (three are those of functionals that match molecular beams, one of them RPBE), the mean absolute error was 0.41 eV (46% of the mean size) in rev-vdW-DF2, 0.50 (55%) in r²SCAN+rVV10, 0.35 (39%) in optB88-vdW and 0.16 (18%) in RPBE. On average rev-vdW-DF2 put the 7 from the gas 0.56 eV (77%) too low, the 5 splittings on the surface 0.29 eV (31%) too low and the 3 recombinations 0.28 eV (22%) too high. In rev-vdW-DF2, 29 differences between them of over 0.2 eV (0.87 on average) were 58% off, and 86% had the right sign. So rev-vdW-DF2 missed our pass mark (0.2 eV and 25%, with differences under 50% off and 85% right in sign). RPBE met it. Trends between faces are barely tested. No measured case had a halogen, a precursor or a large ligand, or was on Mo or a silicide.", "A random 162 steps were searched again on PET-MAD alone, about three times as hard and from another seed. In rev-vdW-DF2 its top was over 0.1 eV lower (about 14% of a typical barrier) in 24, and that much higher in 11. Only 10 of the lower ones were converged saddles that lead to the products, and those were at most 0.5 eV lower.", "As a test of the program alone, VASP made r²SCAN+rVV10 single points on the same structures for 1099 steps of smaller fragments without spin. Its barriers differed from our DFT code's by a mean 0.004 eV (0.6% of their mean size), and by at most 0.03."], "outcome": "The top is a saddle that was converged on DFT's forces, with a negative curvature along its mode. DFT relaxations from its two sides gave the structures before and after it. Those could stop at 0.05 eV/Å, so either may be a shelf and no true minimum.", "top_above_the_reactants_eV": {"rev-vdW-DF2": 0.91, "r²SCAN+rVV10": 0.96, "optB88-vdW": 0.94, "RPBE": 0.95, "range": "0.05 eV, 5% of their mean size (0.05 eV without RPBE)"}, "reaction_energy_eV": {"rev-vdW-DF2": -0.73, "r²SCAN+rVV10": -0.81, "optB88-vdW": -0.7, "RPBE": -0.67, "range": "0.14 eV, 19% of their mean size (0.11 eV without RPBE)", "signs": "agree"}, "rates": {"about": "By transition-state theory, at kT/h over the highest in free energy of the top and the two sides, with no tunnelling, diffusion or count of equivalent paths. Where two fragments meet, a constant is per site, and is to be multiplied by both coverages. The adsorbate's atoms vibrate harmonically on a rigid slab, with imaginary modes and those under 50 cm⁻¹ raised to that, which understates the entropy of what is loosely bound.", "°C": [200, 300, 400], "forward": {"rev-vdW-DF2_zero_point_change_to_the_top_eV": -0.15, "rev-vdW-DF2_prefactor_over_the_top_at_300_°C_per_s": "5.8e+12", "log10_rate_constant_per_s": {"rev-vdW-DF2": [4.6, 6.1, 7.1], "r²SCAN+rVV10": [4.0, 5.6, 6.7], "optB88-vdW": [4.3, 5.8, 6.8], "RPBE": [4.2, 5.7, 6.8], "range": [0.6, 0.5, 0.4], "range_without_RPBE": [0.6, 0.5, 0.4]}}, "backward": {"rev-vdW-DF2_zero_point_change_to_the_top_eV": -0.05, "rev-vdW-DF2_prefactor_over_the_top_at_300_°C_per_s": "2.0e+13", "log10_rate_constant_per_s": {"rev-vdW-DF2": [-3.7, -0.7, 1.5], "r²SCAN+rVV10": [-5.1, -1.8, 0.5], "optB88-vdW": [-3.7, -0.7, 1.5], "RPBE": [-3.5, -0.5, 1.6], "range": [1.6, 1.3, 1.1], "range_without_RPBE": [1.4, 1.1, 1.0]}}}, "in_rev-vdW-DF2": {"apart": {"OH*": "O to 3 Ru", "H*": "H to 3 Ru", "O*": "O to 3 Ru"}, "along_the_path": {"before": {"eV_against_the_top_on_the_structures_mesh": -0.91, "parting_O1–H2_Å": 0.97, "bonded": "O to 3 Ru"}, "top": {"eV_against_the_top_on_the_structures_mesh": 0.0, "parting_O1–H2_Å": 1.33, "bonded": "O to 3 Ru; H to 1 Ru"}, "after": {"eV_against_the_top_on_the_structures_mesh": -1.57, "parting_O1–H2_Å": 3.23, "bonded": "O to 3 Ru; H to 3 Ru"}}, "at_the_top": {"bonds_to_the_slab_Å": {"O1–Ru(s)": [2.06, 2.06, 2.11], "H2–Ru(s)": [1.74]}, "bader_charge_e": -0.65, "bader_charges_e": {"O1": -0.85, "H2": 0.2}, "work_function_eV": {"clean": 5.3, "with_it": 5.27}, "d_band_centre_of_the_bonded_atoms_when_clean_eV": -1.46, "largest_move_of_a_slab_atom_Å": 0.1, "wavenumbers_cm-1": "1391i 276 299 390 451 1602", "structure_Å": "O1 0.00 0.00 1.36; H2 -0.03 1.27 1.75; Ru(s) -1.42 -0.77 0.07; Ru(s) 1.41 -0.76 0.07; Ru(s) 0.00 1.66 0.04"}}, "run_times": ["a search for a fragment's poses with the learned potential PET-MAD (66 atoms): 71 s on 16 vCPUs (AMD EPYC).", "a search for a step's saddles with the learned potential PET-MAD (66 atoms): 561 s on 16 vCPUs (AMD EPYC).", "rev-vdW-DF2 search for a saddle and its ends in our DFT code, with the learned potential PET-MAD choosing the steps, 2 runs (66 atoms): 366 to 479 s each on 16 vCPUs (AMD EPYC).", "rev-vdW-DF2 relaxation of a slab in our DFT code (64 atoms): 29 s on 16 vCPUs (AMD EPYC).", "rev-vdW-DF2 single point on a slab in our DFT code, with a search for lower electronic states, 3 runs (64 to 66 atoms): 16 to 310 s each on 16 vCPUs (AMD EPYC).", "r²SCAN+rVV10 single point on a slab in our DFT code, with a search for lower electronic states, 2 runs (64 to 66 atoms): 108 to 130 s each on 16 vCPUs (AMD EPYC).", "optB88-vdW single point on a slab in our DFT code, with a search for lower electronic states, 2 runs (64 to 66 atoms): 32 to 43 s each on 16 vCPUs (AMD EPYC).", "RPBE single point on a slab in our DFT code, with a search for lower electronic states, 2 runs (64 to 66 atoms): 24 to 28 s each on 16 vCPUs (AMD EPYC).", "searches for saddles and their ends with a learned potential, and not DFT (66 atoms): 13 s on one shared H100.", "rev-vdW-DF2 force constants of an adsorbate by finite differences in our DFT code (66 atoms): 122 s on 16 vCPUs (AMD EPYC)."]}